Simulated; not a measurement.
{"formula": "Bi3O2F5", "space_group": "Pnma", "property": "Bader charges", "method": {"name": "r²SCAN, with Bader's analysis of the density", "program": "our DFT code", "known_error": "In our tests on over 100 crystals, our DFT code's and VASP's mean charges of an element differed by 0.01 e in the median, and by about 0.3 e at most, in perchlorates, where our DFT code's match a calculation with all the electrons."}, "notes": ["Sites are numbered by element in the order of the structure's list, and are given only where an element's atoms differ by 0.05 e or more.", "A Bader charge is not an oxidation state: in a salt it's usually smaller, and in an alloy it also counts how the atoms share the space.", "Our own script averages the atoms' charges, and gives any maximum of the density on a bond between two like atoms of a non-metal or metalloid to those atoms.", "The values leave out spin–orbit coupling.", "The remaining notes are on the crystal's structure and ground state.", "With spin–orbit coupling a gap in r²SCAN is usually too narrow, so it needn't be nearer the real one than the gap without."], "caution": "The crystal's structure or ground state is in some doubt; see the notes after the results.", "values": {"mean_charges_e": {"Bi": 2.15, "O": -1.25, "F": -0.79}, "charges_of_unlike_sites_e": {"Bi1": 2.1, "Bi2": 2.17}, "mean_basin_volumes_Å3": {"Bi": 17.4, "O": 12.3, "F": 14.1}}, "structure": {"cell": {"a": 5.547, "b": 17.622, "c": 6.014}, "sites": [["Bi", "4c", 0.2422, 0.25, 0.0405], ["Bi", "8d", 0.1965, 0.5989, 0.964], ["O", "8d", 0.0171, 0.1706, 0.2641], ["F", "4c", 0.323, 0.25, 0.5875], ["F", "8d", 0.0752, 0.02, 0.2132], ["F", "8d", 0.1566, 0.1268, 0.8487]], "relaxed_in": "r²SCAN", "starting_structure": "a calculated one from the Materials Project"}, "ground_state": {"method": "r²SCAN", "program": "our DFT code", "energy_above_hull_meV_per_atom": 16, "magnetic_order": "none"}, "notes_on_the_results": {"notes": ["The remaining notes are on the crystal's structure and ground state.", "Learned potentials relaxed some other structures of this formula and put them higher, and DFT didn't calculate them, so one may still be lower.", "The ground state's band edges weren't searched for again with spin–orbit coupling, so its gap with that may be too wide.", "Without spin–orbit coupling, a wide gap in r²SCAN of an oxide of Bi is typically within about 10% of the measured edge of absorption."]}, "run_times": {"this_property": ["Our DFT code, r²SCAN single point with Bader charges (40 atoms, 72 k-points): 25 s on 16 vCPUs (AMD EPYC)."]}}